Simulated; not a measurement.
{"formula": "BiSb3O9", "space_group": "P2_1/m", "property": "point defect", "of": {"defect": "Sn on Bi's site"}, "method": {"name": "HSE06 supercell at one k-point, with the atoms held where r²SCAN left them after a search in PBEsol, and corrected for its size", "program": "VASP 6.6.1, with our DFT code for the band gap and the permittivities, and pydefect 0.10.1 for the correction"}, "notes": ["Charges from +1 to −1 were calculated, in a supercell of 104 atoms whose images lie 11.0 Å apart. There, at one mean-value k-point, away from Γ, VASP relaxed nine defect structures with PBEsol, and then, with r²SCAN, the best at each charge that the defect held. A relaxation stops, often at its first step in the second functional, once it is predicted to gain under 4 meV more in the first or 8 meV in the second, and that gain is counted. One that runs out of steps may have up to 50 meV left. The size correction (after Kumagai and Oba) uses a static permittivity of 15 to 25 by axis.", "Only the nearest neighbours are listed, so longer bonds may be left out."], "caution": "Some of these results are doubtful; see the notes after them.", "structure": {"cell": {"a": 5.456, "b": 7.516, "c": 8.077, "beta": 93.85}, "sites": [["Bi", "2e", 0.0461, 0.25, 0.4316], ["Sb", "2a", 0, 0, 0], ["Sb", "4f", 0.4704, 0.0052, 0.6993], ["O", "2e", 0.1052, 0.25, 0.9909], ["O", "2e", 0.3519, 0.25, 0.6628], ["O", "2e", 0.4204, 0.25, 0.3072], ["O", "4f", 0.1514, 0.5555, 0.7826], ["O", "4f", 0.272, 0.5352, 0.4717], ["O", "4f", 0.3161, 0.5615, 0.1155]], "relaxed_in": "r²SCAN", "starting_structure": "a calculated one from the Alexandria database"}, "values": {"host_band_gap_eV": 3.68, "stable_charges": [1, 0, -1], "transition_levels": [{"charges": "+1/0", "above_valence_band_eV": 1.98, "below_conduction_band_eV": 1.7}, {"charges": "0/-1", "above_valence_band_eV": 2.06, "below_conduction_band_eV": 1.62}]}, "ground_state": {"method": "r²SCAN", "program": "our DFT code", "energy_above_hull_meV_per_atom": 2, "magnetic_order": "none"}, "notes_on_the_results": {"notes": ["VASP then ran HSE06 on three of the defect's structures and on the perfect cell, with the atoms held. Those are the states that were stable in r²SCAN or might become so, and the hybrid hasn't tested any other charge. The valence-band top is the perfect cell's highest level, moved by r²SCAN's step from its k-point to the true top, and the gap of 3.7 eV is HSE06's by our DFT code. These values leave out spin–orbit coupling, which narrows the ground state's gap by 0.05 eV.", "As the Fermi level rises through the gap, the defect's charge goes from +1 to 0, then −1. (+1/0) lies 1.98 eV above the valence-band top and 1.70 eV below the conduction-band bottom. (0/−1) lies 2.06 eV above the valence-band top and 1.62 eV below the conduction-band bottom.", "Counting from the valence-band top, the study from r²SCAN's energies, in the same gap, has (+1/0) at 2.20 eV; (0/−1) at 2.27 eV.", "At a charge of −1, it has 8 O at 2.35 to 2.59 Å, where Bi had 8 O at 2.34 to 2.53 Å. At a charge of 0, with one unpaired electron and 47% of the atoms' spin on one Sn, it has 8 O at 2.21 to 2.54 Å, where Bi had 8 O at 2.34 to 2.53 Å. At a charge of +1, it has 8 O at 2.16 to 2.38 Å, where Bi had 8 O at 2.34 to 2.53 Å.", "The charge 0 is stable by only 0.04 eV, which is within this method's error, so it may not be stable at all. In such a compound of Bi, HSE06's gap may be too wide as well as too narrow, and the levels' depths err with it.", "The remaining notes are on the crystal's structure and ground state.", "Without spin–orbit coupling, a wide gap in r²SCAN of an oxide of Bi is typically within about 10% of the measured edge of absorption."], "on_the_method": {"known_error": "Twenty donors' levels were 0.13 eV from measured ones on average, but the eight deeper than 0.1 eV were 0.3 off and the worst 1.2."}}, "run_times": {"this_property": ["Our DFT code, HSE06 single point with band energies (26 atoms, 36 k-points, bands at 3 k-points): 3.5 min on 16 vCPUs (AMD EPYC).", "Our DFT code, r²SCAN single point with band energies (26 atoms, 72 k-points, bands at 4 k-points): 11 s on 16 vCPUs (AMD EPYC).", "Our DFT code, r²SCAN DFPT Γ-point phonons, permittivity and Born charges with their ground state (26 atoms, 48 k-points, further k-points of its own for the field's response): 89 s on 16 vCPUs (AMD EPYC).", "pydefect, finite-size charge corrections, 10 runs: 2 to 4 s each on 4 vCPUs, summing to 28 s.", "Its runs, timed or not, include those on the perfect crystal, and the semilocal search for the defect's structures."]}}